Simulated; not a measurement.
{"formula": "La8CoNi2", "space_group": "C2/m", "property": "magnetic ground state among collinear orders", "method": {"name": "r²SCAN", "program": "dft", "known_error": "On metals with no moment on V to Ni or in an f shell in our tests, it told rightly whether a magnet has a net moment or is an antiferromagnet in 4 of 7, gave moments to 7 of 18 that have no magnetic order, and made weak magnets' moments several times too large. Its competing phases and elements may have used any of our builds. Put on one zero, their energies agreed within 0.13 meV per atom in nine of ten, but about one magnetic run in fifty ended in another state."}, "notes": ["The moments are spins alone, and a site's is that within a sphere whose radius is about 0.4 of its atom's shortest bond.", "A label such as La2 counts that element's sites, in the structure's order.", "The polarisation is averaged over about 0.1 eV.", "r²SCAN puts the magnetic metals Cr, Fe and Co too low in energy beside many of their compounds, so one that has been made can seem unstable, most of all where that element is among its competing phases."], "caution": "Some of these results are doubtful; see the notes after them.", "values": {"magnetic_order": "ferrimagnetic", "kind_of_order_is_decided_in_this_method": false, "net_moment_μB_per_formula_unit": 0.24, "magnetisation_T": 0.008, "site_moments_μB": {"La2": 0.07, "La3": -0.05, "Co": 0.04}, "spin_polarisation_at_fermi_level_percent": 5, "list_of_orders": [{"order": "weak moments", "energy_meV_per_magnetic_atom": 0}, {"order": "no moments", "energy_meV_per_magnetic_atom": 2.5}]}, "structure": {"cell": {"a": 19.528, "b": 3.868, "c": 9.026, "beta": 93.48}, "sites": [["La", "4i", 0.1007, 0, 0.5467], ["La", "4i", 0.1547, 0, 0.9676], ["La", "4i", 0.2739, 0, 0.6677], ["La", "4i", 0.4883, 0, 0.8053], ["Co", "2a", 0, 0, 0], ["Ni", "4i", 0.33, 0, 0.27]], "relaxed_in": "r²SCAN", "starting_structure": "a calculated one from the Alexandria database"}, "ground_state": {"method": "r²SCAN", "program": "dft", "energy_above_hull_meV_per_atom": 39}, "notes_on_the_results": {"notes": ["By their coarse meshes of k-points, the list's energies can be several meV off.", "The magnetic order is undecided, since the lowest states are too close to rank with confidence. The values are for one of them. Spins are parallel out to 3.05 Å, and opposed in all of the La2–La3 pairs at 3.68 Å and in none of the Co–Co pairs at 3.87 Å. DFT often gives a metal weak moments that the real one lacks, so this one's may not be real.", "This is the lowest state found from 11 collinear starts. The list's distances and energies, per magnetic atom, are from rougher runs with fewer k-points, on the structure relaxed from parallel spins. With the two compared states relaxed and with the full k-points, the best other state whose large spins aren't parallel, which has no moments, lies 0.9 meV per magnetic atom higher. The atoms that count as magnetic here are half of the La and all of the Co."]}}